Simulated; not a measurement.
{"formula": "SrLaInO4", "space_group": "Pca2_1", "property": "spontaneous polarisation and its reversal", "method": {"name": "r²SCAN, by the Berry phase along a path from a relaxed non-polar structure, at 0 K", "program": "The DFT code, with our own scripts for that structure, the path, the branch and the barrier", "known_error": "In our tests on 22 ferroelectric phases, the polarisation at 0 K was typically 28% from the one measured at finite temperature and usually too high, by half or more in all five with barriers under 5 meV per atom. At worst it was 6.6 times the measured one in SrBi₂Ta₂O₉ and 3.5 times in Sn₂P₂S₆, or 1.9 and 2.3 times other published values, which we took up only after seeing those misses. No measurement tests the barrier or the field."}, "notes": ["The polarisation is the change from the reference, a non-polar structure halfway to the reversed crystal, on the one branch that the Berry phase follows over 7 points of a path from there to the crystal, which are interpolated and not relaxed. It is the charge that this route carries, and one that moves other atoms, or turns whole molecules, can give another size or the opposite sign.", "The reference was relaxed with its symmetry held, and is given with its own axes, origin and order of sites.", "The shifts of the crystal's sites run from the reference to the crystal, and are measured from the mean of the O atoms.", "The reference is the top of the path. Another route could be easier.", "The ideal field comes from the path's steepest slope of the energy against the polarisation, with the whole crystal turning over at once. Real crystals switch at far lower fields, by moving the walls between domains, if they don't break down first.", "Of four far references that were found, DFT was given only the two that a learned potential, PET-OMat, chose after relaxing each itself. No value here is the potential's.", "References were sought only in the crystal's primitive cell. An antipolar order that needs a larger cell wasn't tried, and could lie far lower, even below the crystal.", "The remaining notes are on the crystal's structure and ground state.", "The gap in r²SCAN is typically 20 to 30% too narrow, by our tests."], "caution": "Some of these results are doubtful; see the notes after them.", "values": {"spontaneous_polarisation_μC_per_cm2": 3.5, "switching_barrier_upper_bound_meV_per_atom": 46.6, "polar_well_depth_upper_bound_meV_per_atom": 46.6, "ideal_switching_field_upper_bound_MV_per_cm": 207, "its_components_along_the_axes_μC_per_cm2": {"c": -3.5}, "quanta_between_branches_μC_per_cm2": {"c": 21.5}, "shifts_along_the_polarisation_Å": {"Sr": -0.05, "La": 0.06, "In": 0.01, "O1": 0.13, "O2": -0.06, "O3": 0.46, "O4": -0.53}, "reference_band_gap_eV": 3.44, "reference_energy_above_the_crystal_meV_per_atom": 46.6, "reference_structure": {"space_group": "Pbcn", "cell": {"a": 5.713, "b": 13.084, "c": 5.75}, "sites": [["Sr", "4c", 0, 0.1032, 0.25], ["La", "4c", 0, 0.3964, 0.25], ["In", "4c", 0, 0.7521, 0.25], ["O", "4c", 0, 0.5751, 0.25], ["O", "4c", 0, 0.9188, 0.25], ["O", "8d", 0.1868, 0.2568, 0.0614]]}}, "structure": {"cell": {"a": 12.557, "b": 5.945, "c": 5.86}, "sites": [["Sr", "4a", 0.1477, 0.2067, 0], ["La", "4a", 0.146, 0.6932, 0.4808], ["In", "4a", 0.0005, 0.2461, 0.4895], ["O", "4a", 0.0281, 0.46, 0.7804], ["O", "4a", 0.0324, 0.9511, 0.69], ["O", "4a", 0.1696, 0.3008, 0.4138], ["O", "4a", 0.1744, 0.7756, 0.0823]], "relaxed_in": "r²SCAN", "starting_structure": "a calculated one from the Materials Project"}, "ground_state": {"method": "r²SCAN", "program": "dft", "energy_above_hull_meV_per_atom": 35, "magnetic_order": "none"}, "notes_on_the_results": {"notes": ["The path has a gap at every point that was calculated.", "Another reference, in space group Pbcm, lies 56.1 meV per atom above the crystal. Its unrelaxed path's barrier is 56.1 meV per atom. It gives the same polarisation.", "The search went on to far references, which take a large shear, or a shift of over 1.2 Å for some atom or 0.56 Å as a root mean square. Their paths' values are printed only for comparison, since a real crystal may well not switch by so long a route.", "A far one, in space group Pcca, lies 536 meV per atom above the crystal. Its unrelaxed path's barrier is 536 meV per atom, and it carries 3.5 μC/cm²."]}, "run_times": {"this_property": ["r²SCAN relaxation, 7 runs (28 atoms): from 10 s (24 k-points, 2 steps) to 43 s (24 k-points, 15 steps) on 16 vCPUs, summing to 2.7 min.", "r²SCAN single point, 3 runs (28 atoms): from 15 s (100 k-points) to 15 s (80 k-points) on 16 vCPUs (Intel Xeon), summing to 45 s.", "r²SCAN single point with band energies, 4 runs (28 atoms, 24 k-points): from 10 s (bands at 56 k-points) to 18 s (bands at 17 k-points) on 16 vCPUs, summing to 50 s.", "r²SCAN single point with band energies, 2 runs (28 atoms, 24 k-points, bands at 4 k-points): 13 to 14 s each on 4 vCPUs (AMD EPYC).", "r²SCAN single point with Berry-phase polarisation, 13 runs (28 atoms, 50 k-points): 17 to 22 s each on 4 vCPUs (AMD EPYC), summing to 4.4 min.", "r²SCAN single point with Berry-phase polarisation, 11 runs (28 atoms, 90 k-points): 8 to 68 s each on 16 vCPUs, summing to 3.0 min.", "The learned potential PET-OMat, screening of polarisation-switching paths (28 atoms, 4 paths): 42 s on 4 vCPUs (AMD EPYC).", "Together these used 2.3 vCPU-hours."]}}